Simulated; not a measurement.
{"formula": "MgCrSi2O6", "space_group": "P2_1/c", "property": "Bader charges", "method": {"name": "r²SCAN+U (U = 1 eV on Cr), with Bader's analysis of the density", "program": "our DFT code", "known_error": "In our tests on over 100 crystals, our DFT code's and VASP's mean charges of an element differed by 0.01 e in the median, and by about 0.3 e at most, in perchlorates, where our DFT code's match a calculation with all the electrons."}, "notes": ["Sites are numbered by element in the order of the structure's list, and are given only where an element's atoms differ by 0.05 e or more.", "A Bader charge is not an oxidation state: in a salt it's usually smaller, and in an alloy it also counts how the atoms share the space.", "Our own script averages the atoms' charges, and gives any maximum of the density on a bond between two like atoms of a non-metal or metalloid to those atoms.", "The remaining notes are on the crystal's structure and ground state.", "In our tests on oxides, the gap in r²SCAN with a U missed measured ones by 0.5 eV on average, and was about as often too wide as too narrow.", "r²SCAN+U can choose the wrong magnetic order, or give one to a crystal that really has none."], "caution": "The crystal's structure or ground state is in some doubt; see the notes after the results.", "structure": {"cell": {"a": 9.381, "b": 9.25, "c": 5.179, "beta": 101.85}, "sites": [["Mg", "4e", 0.2524, -0.0102, 0.0403], ["Cr", "4e", 0.2537, 0.1499, 0.534], ["Si", "4e", 0.0367, 0.6634, 0.7305], ["Si", "4e", 0.44, 0.6605, 0.1624], ["O", "4e", 0.0985, 0.726, 0.476], ["O", "4e", 0.1095, 0.5084, 0.7734], ["O", "4e", 0.1416, 0.1672, 0.8314], ["O", "4e", 0.3478, 0.5274, 0.238], ["O", "4e", 0.3863, 0.1328, 0.266], ["O", "4e", 0.3973, 0.7002, 0.8402]], "relaxed_in": "r²SCAN+U (U = 1 eV on Cr)", "starting_structure": "a calculated one from the Materials Project"}, "values": {"mean_charges_e": {"Mg": 1.77, "Cr": 1.52, "Si": 3.32, "O": -1.66}, "charges_of_unlike_sites_e": {"O1": -1.71, "O2": -1.65, "O3": -1.61, "O4": -1.63, "O5": -1.64, "O6": -1.7}, "mean_basin_volumes_Å3": {"Mg": 5.0, "Cr": 10.1, "Si": 2.8, "O": 14.9}}, "ground_state": {"method": "r²SCAN+U", "program": "our DFT code", "energy_above_hull_meV_per_atom": 74, "magnetic_order": "antiferromagnetic"}, "notes_on_the_results": {"notes": ["The remaining notes are on the crystal's structure and ground state.", "The crystal's relaxation moved far from the starting structure.", "Another structure of this formula, one from the Materials Project in space group Pbca, lies 36 meV per atom below the crystal.", "The lowest calculated mixture of competing phases rests on the fitted energy of Cr, with which that metal's compounds are usually off by 0.1 eV for each of its atoms, and seldom by over 0.3. Alloys and other metal-rich compounds of Cr are left out in r²SCAN+U, and one of them might lower the mixture."]}, "run_times": {"this_property": ["Our DFT code, r²SCAN+U single point with Bader charges (40 atoms, 84 k-points, spin-polarised): 66 s on 16 vCPUs (AMD EPYC)."]}}